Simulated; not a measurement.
{"subject": "Diffusion of one Ru adatom on Cu(100) with In in a quarter of its top layer", "series": ["Adatoms on Cu(100) with In in a quarter of its top layer, in which the adatom changes", "Ru adatoms on Cu(100), with a solute in a quarter of its top layer, in which the solute changes"], "substrate": "The cell has Cu₇₆In₄ and one adatom, in 10.07 × 10.07 Å at 90°, and is 22.6 Å high. It was cut from the fcc crystal (a = 3.561 Å in r²SCAN+rVV10), with close-packed rows along x, and its lowest 32 atoms are held. The added element's arrangement is a chosen model, p(2×2), and wasn't compared with others, such as mixed, clustered or misfitted ones. The clean slab was relaxed in each semilocal method, also from one random shake, which found nothing lower by over 0.02 eV. No other reconstruction was tried, whatever the real face does.", "method": {"r²SCAN+rVV10": "Plane-wave PAW in the DFT code, with a cutoff of 450 eV (the middle of a smooth one), 3 × 3 k-points centred on Γ, Gaussian smearing of 0.15 eV extrapolated to zero, and a dipole correction. Spin is collinear, with a free moment. Each site and saddle is converged to 0.03 eV/Å on DFT's own forces, and each saddle's DFT curvature along its path is negative or nearly zero, unless a doubt says otherwise. Forces had an SCF tolerance of 1e-6 eV an atom, which is looser than the default. Each energy had the default, and the program's search for lower electronic states.", "PBEsol": "Converged in the same way at its own lattice constant (+0.1%), with a cutoff of 420 eV. Its points began at r²SCAN+rVV10's, and it had no search of its own for other sites or paths.", "RPBE": "Converged in the same way at its own lattice constant (+3.2%), with a cutoff of 420 eV. Its points began at r²SCAN+rVV10's, and it had no search of its own for other sites or paths.", "search": "The learned potential PET-MAD-S v1.6.0, corrected to this case's 48 r²SCAN+rVV10 points, proposed the structures. From 9 unlike places it found 1 site and traced 2 paths between sites, and 5 exchanges with one surface atom, of which DFT followed the lowest if it came within about 0.6 eV of the hops. Every energy here is DFT's, but which sites a saddle joins, and the stability of each point in other directions, rest on that corrected potential.", "left_out": "The energies have no zero-point or thermal part, and no spin–orbit coupling. The cell is neutral, and the surface has no defects but those named."}, "known_errors": ["No measurement on a strained, capped, alloyed or partly covered metal was compared. Against 87 measured barriers on flat faces, mostly of metals, r²SCAN+rVV10's median error is 26% (0.08 eV), more often too high than too low, which misses our mark of 20%. Between cases that share an adatom or a substrate and differ by over 0.1 eV, it has the right order in 169 of 186 pairs, with a mean error of 47% of the mean difference. The measurements have errors too, and those of different laboratories sometimes differ severalfold. On the 67 that all three have, the median errors are 25% in r²SCAN+rVV10, 26% in PBEsol and 19% in RPBE.", "Against 26 measured adsorption energies of metal atoms, nearly all on metals, r²SCAN+rVV10's median error is 26% (0.53 eV; always guessing the measured median gives 15%), and it binds too strongly in 21. That misses our mark of 10%.", "A harder search from other starts, begun on another potential, was made for 24 random cases of this sort. It changed none of 31 barriers by over 0.03 eV, and 2 more had a value in only one of the searches. Rearranged structures are only met by chance, and it met one over 0.1 eV below the usual search's lowest in 1 of those cases. In one its lowest site was 1.6 eV (20%) higher.", "In 15 random cases on flat metals, two more layers with a finer k-mesh and more vacuum changed barriers by a mean of 0.01 eV (2% of their mean size) and at most 0.03 eV, and adsorption energies by a mean of 0.04 eV (1% or less of their mean size) and at most 0.14 eV. In 1 case the larger cell gave no barrier. In one more the two cells' lowest sites were unlike structures, 2.8 eV apart.", "In 11 random cases on flat metals, a wider cell changed barriers by a mean of 0.01 eV (3% of their mean size) and at most 0.07 eV, and adsorption energies by a mean of 0.04 eV (1% of their mean size) and at most 0.11 eV. In one more the two cells' lowest sites were unlike structures, 1.1 eV apart."], "meanings": "An adsorption energy is from the clean slab and the free atom, and is negative where the atom binds. A barrier for hopping is the highest saddle on the lowest route that was found from the adatom's lowest site to a copy of it, less that site's energy. A structure counts as rearranged, and not as a site, if an atom of the slab has left its place, or if the adatom lies over 2 Å below where it would touch the slab from above (by covalent radii).", "doubts": ["Some of these results are doubtful; see the notes after them."], "energies_eV": {"barrier for hopping, in the easiest direction": {"r²SCAN+rVV10": 0.653, "PBEsol": 0.666, "RPBE": 0.594}, "adsorption energy": {"r²SCAN+rVV10": -3.819, "PBEsol": -4.452, "RPBE": -3.181}, "energy after an exchange, from the adatom's lowest site": {"r²SCAN+rVV10": -0.968}, "adsorption energy in the rearranged structure": {"r²SCAN+rVV10": -5.299}}, "not_found": ["The barrier for exchange with a surface atom isn't given in r²SCAN+rVV10, PBEsol and RPBE, as r²SCAN+rVV10's lowest route slides a whole endless row of the surface, which only so small a cell allows. That route's top lies 0.30, 0.14 and 0.14 eV above the site."], "agreement_between_methods": ["The barrier for hopping spans 0.072 eV among these 3 methods, or 11% of their mean size.", "The adsorption energy spans 1.271 eV among these 3 methods, or 33% of their mean size.", "They agree on the sign of each energy that more than one of them gives."], "routes_in_r²SCAN+rVV10": {"barrier for hopping, in the easiest direction": "Routes of this height span the whole plane. On the corrected potential one of them has 2 moves, of 2.0 and 3.0 Å, and advances by (0.0, -5.0) Å."}, "sites_and_saddles_in_r²SCAN+rVV10": {"lowest site": {"place": "0.4 Å from a fourfold hollow", "nearest_neighbours_A": "1 Cu at 2.41, 2 Cu at 2.50, 1 In at 2.65", "height_over_the_clean_slab's_outermost_atom_A": 1.22, "most_displaced_atom_of_the_slab": "In, by 0.27 Å", "adatom's_Bader_charge_e": -0.08, "adatom's_Hirshfeld_moment_muB": 2.19, "cell's_moment_muB": 2.38, "change_in_the_work_function_eV": -0.3, "atoms_around_the_adatom_A": "Ru 0.00 0.00 0.00; Cu 1.10 1.10 -1.85; Cu -1.50 0.92 -1.77; Cu 0.92 -1.50 -1.77; In -1.70 -1.70 -1.14; Cu -0.26 -0.26 -3.57; In -1.48 3.41 -1.16; In 3.41 -1.48 -1.16; Cu 3.57 1.02 -1.82; Cu 1.02 3.57 -1.82"}, "saddle of the hop": {"energy_over_the_lowest_site_eV": 0.653, "place": "the site atop an atom", "nearest_neighbours_A": "1 Cu at 2.32, 2 In at 2.79", "height_over_the_clean_slab's_outermost_atom_A": 1.38, "most_displaced_atom_of_the_slab": "Cu, by 0.35 Å", "adatom's_Bader_charge_e": -0.07, "adatom's_Hirshfeld_moment_muB": 2.4, "cell's_moment_muB": 2.34, "change_in_the_work_function_eV": -0.3, "adatom's_rough_share_of_the_motion_along_the_path": 0.9, "atoms_around_the_adatom_A": "Ru 0.00 0.00 0.00; Cu 0.00 0.00 -2.32; In -2.49 0.00 -1.26; In 2.49 0.00 -1.26; Cu 0.00 2.44 -1.86; Cu 0.00 -2.44 -1.87; Cu -2.52 2.51 -1.96; Cu -2.52 -2.51 -1.96; Cu 2.52 2.51 -1.96; Cu 2.52 -2.51 -1.96"}, "saddle of the exchange, whose barrier isn't given": {"nearest_neighbours_A": "1 Cu at 2.38, 1 Cu at 2.45, 1 Cu at 2.46, 1 In at 2.74, 1 In at 2.77", "height_over_the_clean_slab's_outermost_atom_A": 0.97, "most_displaced_atom_of_the_slab": "Cu, by 2.20 Å, with its neighbours 1 Cu at 2.34, 1 Cu at 2.35, 1 Ru at 2.38, 1 In at 2.70, 1 In at 2.71 Å", "adatom's_Bader_charge_e": -0.19, "adatom's_Hirshfeld_moment_muB": 1.92, "cell's_moment_muB": 2.25, "change_in_the_work_function_eV": -0.07, "adatom's_rough_share_of_the_motion_along_the_path": 0.23, "atoms_around_the_adatom_A": "Ru 0.00 0.00 0.00; Cu 2.37 -0.01 -0.21; Cu -1.31 -1.33 -1.58; Cu -1.39 1.30 -1.56; In 1.18 2.32 -0.85; In 1.17 -2.36 -0.85; Cu -0.04 -0.01 -3.24; Cu 2.42 -0.01 -3.22; In -3.84 -1.26 -0.97; Cu -0.07 2.50 -3.34; Cu -2.59 -0.02 -3.30; Cu -0.06 -2.53 -3.34"}, "end of the exchange": {"energy_over_the_lowest_site_eV": -0.968, "nearest_neighbours_A": "1 Cu at 2.44, 1 Cu at 2.50, 1 Cu at 2.54, 1 Cu at 2.55, 1 Cu at 2.58, 1 Cu at 2.59, 1 In at 2.61, 1 Cu at 2.63, 1 In at 2.68", "height_over_the_clean_slab's_outermost_atom_A": -0.5, "most_displaced_atom_of_the_slab": "Cu, by 2.60 Å, with its neighbours 1 Cu at 2.38, 1 Ru at 2.44, 1 Cu at 2.45, 1 In at 2.64 Å", "place": "in the place of the atom that it pushed out", "adatom's_Bader_charge_e": -0.37, "adatom's_Hirshfeld_moment_muB": 0.0, "change_in_the_work_function_eV": -0.18, "atoms_around_the_adatom_A": "Ru 0.00 0.00 0.00; Cu 1.46 0.89 1.73; Cu 1.21 1.13 -1.88; Cu -1.32 1.15 -1.84; Cu -2.55 -0.16 -0.06; Cu 2.57 -0.22 -0.06; Cu 1.21 -1.39 -1.83; In -0.07 -2.54 0.59; Cu -1.30 -1.39 -1.82; In -0.22 2.60 0.63; Cu 2.35 2.32 -0.04; Cu -2.66 2.33 -0.09; Cu -0.06 -0.14 -3.62; Cu 2.44 -2.70 -0.09; Cu -2.58 -2.68 -0.09"}, "rearranged structure": {"energy_over_the_lowest_site_eV": -1.48, "nearest_neighbours_A": "1 Cu at 2.49, 1 Cu at 2.50, 1 Cu at 2.53, 2 Cu at 2.55, 1 Cu at 2.56, 1 Cu at 2.57, 1 In at 2.61, 1 In at 2.64", "height_over_the_clean_slab's_outermost_atom_A": -0.51, "most_displaced_atom_of_the_slab": "In, by 4.25 Å, with its neighbours 1 Ru at 2.61, 1 Cu at 2.74, 1 Cu at 2.77, 1 Cu at 2.79 Å", "adatom's_Bader_charge_e": -0.44, "adatom's_Hirshfeld_moment_muB": 0.0, "change_in_the_work_function_eV": -0.11, "atoms_around_the_adatom_A": "Ru 0.00 0.00 0.00; Cu 0.02 2.49 -0.03; Cu 0.03 -2.50 -0.03; Cu -2.53 0.04 -0.07; Cu -1.24 -1.25 -1.85; Cu 1.29 -1.25 -1.82; Cu -1.24 1.28 -1.83; Cu 1.30 1.28 -1.81; In -1.21 -1.12 2.02; In 2.59 0.03 0.50; Cu -2.51 -2.50 -0.04; Cu -2.49 2.54 -0.06; Cu 2.53 -2.56 -0.06; Cu 0.03 0.02 -3.61; Cu 2.52 2.62 -0.05"}}, "clean_surface": {"work_function_eV": {"r²SCAN+rVV10": 4.52, "PBEsol": 4.47, "RPBE": 4.18}, "top_layer's_d_band_centre_from_the_Fermi_level_eV": {"r²SCAN+rVV10": {"Cu": -2.74}}}, "free_atom": {"moment_muB": {"r²SCAN+rVV10": 4.0, "PBEsol": 4.0, "RPBE": 4.0}}, "notes_on_the_results": {"doubts": ["r²SCAN+rVV10 converged on a lower minimum than the one given, which the search's last paths don't include, so it may have missed a lower site.", "The search met a structure in which the atom has gone beneath the surface, or displaced or reacted with its atoms, and which is 1.48 eV lower in r²SCAN+rVV10. So any barriers are those of a metastable adatom, and the barrier to that structure, which wasn't calculated, may be lower.", "In r²SCAN+rVV10 a path between sites that is lower than the hop leads down into a rearranged structure, on the corrected potential. It wasn't counted as a hop, so the atom may well sink or react before it hops, and no rates are given."]}, "run_times": ["r²SCAN+rVV10 relaxation of a bulk metal in the DFT code (1 atoms): 8 s on 8 vCPUs (AMD EPYC).", "r²SCAN+rVV10 relaxation of a clean slab (80 atoms): 386 s on 16 vCPUs (AMD EPYC).", "search for sites and paths on the learned potential PET-MAD-S v1.6.0 (81 atoms): 3,040 s on 8 vCPUs (AMD EPYC).", "r²SCAN+rVV10 single points that steer the search in the DFT code, 13 runs (81 atoms): 82 to 1,730 s each on 16 vCPUs (AMD EPYC, AMD EPYC 9755, Intel Xeon).", "search for sites and paths on the learned potential PET-MAD-S v1.6.0, corrected to the DFT points so far, 2 runs (81 atoms): 516 to 1,752 s each on 16 vCPUs (Intel Xeon).", "r²SCAN+rVV10 points that settle a minimum, and its search for lower states, in the DFT code, 3 runs (81 atoms): 610 to 2,368 s each on 16 vCPUs (AMD EPYC, Intel Xeon, Intel Xeon 6975P-C).", "r²SCAN+rVV10 points that settle a saddle, and its search for lower states, in the DFT code, 3 runs (81 atoms): 809 to 2,951 s each on 16 vCPUs (AMD EPYC, Intel Xeon).", "search for sites and paths on the learned potential PET-MAD-S v1.6.0, corrected to the DFT points so far, 7 runs (81 atoms): 490 to 1,513 s each on 8 vCPUs (AMD EPYC, Intel Xeon).", "r²SCAN+rVV10 single point of a clean slab, with the search for lower states, in the DFT code (80 atoms): 474 s on 16 vCPUs (AMD EPYC).", "r²SCAN+rVV10 states of a free atom in the DFT code (1 atoms): 40 s on 8 vCPUs (AMD EPYC).", "r²SCAN+rVV10 single points for the adatom's vibrations in the DFT code, 2 runs (81 atoms): 1,266 to 1,808 s each on 16 vCPUs (Intel Xeon).", "PBEsol relaxation of a bulk metal in the DFT code (1 atoms): 7 s on 8 vCPUs (AMD EPYC).", "PBEsol relaxation of a clean slab, 2 runs (80 atoms): 17 to 238 s each on 16 vCPUs (AMD EPYC).", "PBEsol single point of a clean slab, with the search for lower states, in the DFT code (80 atoms): 228 s on 16 vCPUs (AMD EPYC).", "PBEsol states of a free atom in the DFT code (1 atoms): 14 s on 8 vCPUs (AMD EPYC).", "PBEsol points that settle a minimum, and its search for lower states, in the DFT code (81 atoms): 512 s on 16 vCPUs (AMD EPYC).", "PBEsol points that settle a saddle, and its search for lower states, in the DFT code, 2 runs (81 atoms): 399 to 799 s each on 16 vCPUs (AMD EPYC, Intel Xeon).", "RPBE relaxation of a bulk metal in the DFT code (1 atoms): 6 s on 8 vCPUs (AMD EPYC).", "RPBE relaxation of a clean slab, 2 runs (80 atoms): 23 to 231 s each on 16 vCPUs (AMD EPYC).", "RPBE single point of a clean slab, with the search for lower states, in the DFT code (80 atoms): 219 s on 16 vCPUs (AMD EPYC).", "RPBE states of a free atom in the DFT code (1 atoms): 16 s on 8 vCPUs (AMD EPYC).", "RPBE points that settle a minimum, and its search for lower states, in the DFT code (81 atoms): 1,255 s on 16 vCPUs (Intel Xeon).", "RPBE points that settle a saddle, and its search for lower states, in the DFT code, 2 runs (81 atoms): 454 to 597 s each on 16 vCPUs (AMD EPYC).", "r²SCAN+rVV10 points that settle a saddle, and its search for lower states, in the DFT code (81 atoms): 68 s on one H100.", "r²SCAN+rVV10 points that settle a minimum, and its search for lower states, in the DFT code (81 atoms): 71 s on one H100.", "PBEsol points that settle a saddle, and its search for lower states, in the DFT code (81 atoms): 34 s on one H100.", "RPBE points that settle a saddle, and its search for lower states, in the DFT code (81 atoms): 41 s on one H100."]}